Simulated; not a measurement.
{"subject": "Diffusion of one F adatom on Ir(111)", "series": ["Adatoms on Ir(111), in which the adatom changes", "F adatoms on metals' close-packed faces, in which the substrate's metal changes"], "substrate": "The cell has Ir₆₄ and one adatom, in 10.84 × 10.84 Å at 60°, and is 22.1 Å high. It was cut from the fcc crystal (a = 3.834 Å in r²SCAN+rVV10), with close-packed rows along x, and its lowest 32 atoms are held. The clean slab was relaxed in each semilocal method, also from one random shake, which found nothing lower by over 0.02 eV. No other reconstruction was tried, whatever the real face does.", "method": {"r²SCAN+rVV10": "Plane-wave PAW in the DFT code, with a cutoff of 570 eV (the middle of a smooth one), 3 × 3 k-points centred on Γ, Gaussian smearing of 0.15 eV extrapolated to zero, and a dipole correction. Sites and saddles were run without spin, unless a test of each found a lower magnetic state. Each site and saddle is converged to 0.03 eV/Å on DFT's own forces, and each saddle's DFT curvature along its path is negative or nearly zero, unless a doubt says otherwise. Forces had an SCF tolerance of 1e-6 eV an atom, which is looser than the default. Each energy had the default, and the program's search for lower electronic states.", "PBEsol": "Converged in the same way at its own lattice constant (-0.1%), with a cutoff of 510 eV. Its points began at r²SCAN+rVV10's, and it had no search of its own for other sites or paths.", "RPBE": "Converged in the same way at its own lattice constant (+1.4%), with a cutoff of 510 eV. Its points began at r²SCAN+rVV10's, and it had no search of its own for other sites or paths.", "search": "The learned potential PET-MAD-S v1.6.0, corrected to this case's 12 r²SCAN+rVV10 points, proposed the structures. From 6 unlike places it found 2 sites and traced 2 paths between sites. Exchange with the surface's atoms isn't covered. Every energy here is DFT's, but which sites a saddle joins, and the stability of each point in other directions, rest on that corrected potential.", "left_out": "The energies have no zero-point or thermal part, and no spin–orbit coupling. The cell is neutral, and the surface has no defects but those named."}, "known_errors": ["Against 87 measured barriers on flat faces, mostly of metals, r²SCAN+rVV10's median error is 26% (0.08 eV), more often too high than too low, which misses our mark of 20%. Between cases that share an adatom or a substrate and differ by over 0.1 eV, it has the right order in 169 of 186 pairs, with a mean error of 47% of the mean difference. The measurements have errors too, and those of different laboratories sometimes differ severalfold. On the 67 that all three have, the median errors are 25% in r²SCAN+rVV10, 26% in PBEsol and 19% in RPBE.", "Against 26 measured adsorption energies of metal atoms, nearly all on metals, r²SCAN+rVV10's median error is 26% (0.53 eV; always guessing the measured median gives 15%), and it binds too strongly in 21. That misses our mark of 10%.", "A harder search from other starts, begun on another potential, was made for 24 random cases of this sort. It changed none of 31 barriers by over 0.03 eV, and 2 more had a value in only one of the searches. Rearranged structures are only met by chance, and it met one over 0.1 eV below the usual search's lowest in 1 of those cases. In one its lowest site was 1.6 eV (20%) higher.", "In 15 random cases on flat metals, two more layers with a finer k-mesh and more vacuum changed barriers by a mean of 0.01 eV (2% of their mean size) and at most 0.03 eV, and adsorption energies by a mean of 0.04 eV (1% or less of their mean size) and at most 0.14 eV. In 1 case the larger cell gave no barrier. In one more the two cells' lowest sites were unlike structures, 2.8 eV apart.", "In 11 random cases on flat metals, a wider cell changed barriers by a mean of 0.01 eV (3% of their mean size) and at most 0.07 eV, and adsorption energies by a mean of 0.04 eV (1% of their mean size) and at most 0.11 eV. In one more the two cells' lowest sites were unlike structures, 1.1 eV apart."], "meanings": "An adsorption energy is from the clean slab and the free atom, and is negative where the atom binds. A barrier for hopping is the highest saddle on the lowest route that was found from the adatom's lowest site to a copy of it, less that site's energy. A structure counts as rearranged, and not as a site, if an atom of the slab has left its place, or if the adatom lies over 2 Å below where it would touch the slab from above (by covalent radii).", "energies_eV": {"barrier for hopping, in the easiest direction": {"r²SCAN+rVV10": 0.269, "PBEsol": 0.279, "RPBE": 0.344}, "adsorption energy": {"r²SCAN+rVV10": -3.435, "PBEsol": -3.725, "RPBE": -3.165}}, "agreement_between_methods": ["The barrier for hopping spans 0.075 eV among these 3 methods, or 25% of their mean size.", "The adsorption energy spans 0.560 eV among these 3 methods, or 16% of their mean size.", "They agree on the sign of each energy that more than one of them gives."], "rates_per_second": {"about": "At 25, 100, 250 and 400 °C, for crossing one copy of that saddle from the site that its barrier counts from, by transition-state theory with no tunnelling or recrossing. Every method takes r²SCAN+rVV10's prefactors, which treat the adatom alone, on a held slab, as a quantum harmonic oscillator. The prefactors haven't been checked against measurements, and an error of 0.1 eV in a barrier changes a rate 49-fold at 25 °C and 5.6-fold at 400 °C.", "hopping, in the easiest direction": {"prefactor": "4.4e12, 4.2e12, 4.1e12, 4.0e12 (from vibrations of 3.2, 3.2 and 15.5 THz at the site, and 3.4 and 11.7 THz across the saddle)", "r²SCAN+rVV10": "1.3e8, 9.9e8, 1.0e10, 3.9e10", "PBEsol": "8.5e7, 7.2e8, 8.4e9, 3.3e10", "RPBE": "6.8e6, 9.6e7, 2.0e9, 1.1e10", "fastest_over_slowest": "19, 10, 5.3, 3.6"}}, "routes_in_r²SCAN+rVV10": {"barrier for hopping, in the easiest direction": "Routes of this height span the whole plane. On the corrected potential one of them has 2 moves, of 1.4 and 1.4 Å, and advances by (1.4, -2.4) Å."}, "sites_and_saddles_in_r²SCAN+rVV10": {"lowest site": {"place": "the site atop an atom", "nearest_neighbours_A": "1 Ir at 1.95", "height_over_the_clean_slab's_outermost_atom_A": 2.0, "most_displaced_atom_of_the_slab": "Ir, by 0.06 Å", "adatom's_Bader_charge_e": -0.6, "adatom's_Hirshfeld_moment_muB": 0.0, "change_in_the_work_function_eV": 0.36, "atoms_around_the_adatom_A": "F 0.00 0.00 0.00; Ir 0.00 0.00 -1.95; Ir 1.37 -2.37 -2.01; Ir 2.74 0.00 -2.01; Ir -1.37 -2.37 -2.01; Ir 1.37 2.37 -2.01; Ir -2.74 0.00 -2.01; Ir -1.37 2.37 -2.01"}, "saddle of the hop": {"energy_over_the_lowest_site_eV": 0.269, "place": "0.2 Å from a bridge", "nearest_neighbours_A": "1 Ir at 2.09, 1 Ir at 2.35", "height_over_the_clean_slab's_outermost_atom_A": 1.77, "most_displaced_atom_of_the_slab": "Ir, by 0.06 Å", "adatom's_Bader_charge_e": -0.61, "adatom's_Hirshfeld_moment_muB": 0.0, "change_in_the_work_function_eV": 0.21, "adatom's_rough_share_of_the_motion_along_the_path": 0.97, "atoms_around_the_adatom_A": "F 0.00 0.00 0.00; Ir 0.45 1.07 -1.74; Ir -0.91 -1.27 -1.76; Ir 1.86 -1.31 -1.80; Ir -2.29 1.09 -1.80; Ir 3.19 1.07 -1.78; Ir -0.90 3.43 -1.78; Ir -0.89 0.29 -3.96; Ir 0.47 -3.63 -1.77"}}, "clean_surface": {"work_function_eV": {"r²SCAN+rVV10": 5.57, "PBEsol": 5.57, "RPBE": 5.31}, "top_layer's_d_band_centre_from_the_Fermi_level_eV": {"r²SCAN+rVV10": {"Ir": -2.32}}}, "free_atom": {"moment_muB": {"r²SCAN+rVV10": 1.0, "PBEsol": 1.0, "RPBE": 1.0}}, "run_times": ["r²SCAN+rVV10 relaxation of a bulk metal in the DFT code (1 atoms): 12 s on 8 vCPUs (AMD EPYC).", "r²SCAN+rVV10 relaxation of a clean slab (64 atoms): 551 s on 16 vCPUs (AMD EPYC).", "search for sites and paths on the learned potential PET-MAD-S v1.6.0 (65 atoms): 48 s on 8 vCPUs (Intel Xeon).", "r²SCAN+rVV10 single points that steer the search in the DFT code, 2 runs (65 atoms): 70 to 260 s each on 16 vCPUs (Intel Xeon).", "search for sites and paths on the learned potential PET-MAD-S v1.6.0, corrected to the DFT points so far, 3 runs (65 atoms): 102 to 169 s each on 8 vCPUs (AMD EPYC, Intel Xeon).", "r²SCAN+rVV10 points that settle a minimum, and its search for lower states, in the DFT code, 2 runs (65 atoms): 1,386 to 1,462 s each on 16 vCPUs (AMD EPYC 9755, Intel Xeon).", "r²SCAN+rVV10 points that settle a saddle, and its search for lower states, in the DFT code (65 atoms): 1,735 s on 16 vCPUs (Intel Xeon).", "r²SCAN+rVV10 single point of a clean slab, with the search for lower states, in the DFT code (64 atoms): 474 s on 16 vCPUs (AMD EPYC).", "r²SCAN+rVV10 states of a free atom in the DFT code (1 atoms): 36 s on 8 vCPUs (AMD EPYC).", "r²SCAN+rVV10 single points for the adatom's vibrations in the DFT code, 2 runs (65 atoms): 338 to 585 s each on 16 vCPUs (Intel Xeon).", "PBEsol relaxation of a bulk metal in the DFT code (1 atoms): 8 s on 8 vCPUs (AMD EPYC).", "PBEsol relaxation of a clean slab, 2 runs (64 atoms): 17 to 185 s each on 16 vCPUs (AMD EPYC).", "PBEsol single point of a clean slab, with the search for lower states, in the DFT code (64 atoms): 302 s on 16 vCPUs (AMD EPYC).", "PBEsol states of a free atom in the DFT code (1 atoms): 11 s on 8 vCPUs (AMD EPYC).", "PBEsol points that settle a minimum, and its search for lower states, in the DFT code, 2 runs (65 atoms): 394 to 492 s each on 16 vCPUs (Intel Xeon, Intel Xeon 6975P-C).", "PBEsol points that settle a saddle, and its search for lower states, in the DFT code (65 atoms): 317 s on 16 vCPUs (Intel Xeon).", "RPBE relaxation of a bulk metal in the DFT code (1 atoms): 9 s on 8 vCPUs (AMD EPYC).", "RPBE relaxation of a clean slab, 2 runs (64 atoms): 16 to 190 s each on 16 vCPUs (AMD EPYC).", "RPBE single point of a clean slab, with the search for lower states, in the DFT code (64 atoms): 960 s on 16 vCPUs (Intel Xeon).", "RPBE states of a free atom in the DFT code (1 atoms): 22 s on 8 vCPUs (AMD EPYC 9755).", "RPBE points that settle a minimum, and its search for lower states, in the DFT code, 2 runs (65 atoms): 339 to 416 s each on 16 vCPUs (AMD EPYC, Intel Xeon 6975P-C).", "RPBE points that settle a saddle, and its search for lower states, in the DFT code (65 atoms): 455 s on 16 vCPUs (Intel Xeon)."]}